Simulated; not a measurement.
{"material": "amorphous SiO₂/largely crystalline HfO₂ with an oxide layer of 75% Ce and 25% Sr", "family": "dipole layers between amorphous silica and largely crystalline hafnia", "design": {"dopant": "Sr", "codopant": "Ce", "share": 75}, "added_cations_1e14_per_cm2": {"Ce": 5.44, "Sr": 1.81}, "method": "Learned potentials made this structure. NEP89 quenched the two films, and PET-MAD relaxed them, and then, with every mass set to 25 u, melted the middle of the stack at 5000 K, held it at 3200 K for 4.5 ps, cooled it to 1400 K in 9 ps and then to 100 K, and relaxed it. r²SCAN at 500 eV (PAW, Γ point, dipole correction) then relaxed it for up to 12 steps, towards 0.12 eV/Å. Atoms tagged 0 stayed where the potentials put them, and those tagged 2 moved as one body. The undoped stacks' and crystalline oxides' values were calculated beforehand in the DFT code, with the same PAW files. A threshold shift is the vacuum step of a blank, which is the same stack with a layer of HfO₂, less this stack's.", "check_against_measurements": "This method missed its check: for six elements, differences between mean shifts were 0.32 V off, where 0.25 was allowed and predicting no change gives 0.44. That supports a large change's direction, and not its size. The other quantities are unchecked. No measured shift was compared for Ce. Measured with Sr alone, in other stacks: the most negative of five caps of unknown dose (Kirsch et al., Applied Physics Letters, 2008), whose shifts were 0.25 to 0.6 V in size (Sivasubramani et al., VLSI Symposium 2007).", "limits": "There is no silicon channel, gate metal or fixed charge, and the layer was put at the interface by hand. The potentials have no explicit long-range electrostatics. PET-MAD's energies favour large dipoles more than r²SCAN's do, so it probably exaggerates differences between layers. The slab's free faces can set its gap. The melt's height is fixed by an assumed volume for each oxide, which the added thickness mostly repeats.", "note": "This is one small glass. Its step scatters from glass to glass by 0.6 to 1.2 V, depending on the layer, so only the mean of many is a prediction. A state's shares are as the DFT code divides it among the atoms, and another division would give other shares.", "zero_of_the_shifts": "The blank only adds HfO₂ to HfO₂, which should shift nothing, yet its vacuum step lies 0.26 ± 0.05 V from that of the stack with no layer, for an unknown cause. So the zero of these shifts is unsure by about that much, and those from the blank were mostly more negative than the measured ones.", "threshold_shift_of_all_cells_V": {"mean": -0.599, "standard_error": 0.063, "cells": 122, "mean_from_the_stack_with_no_layer": -0.347}, "r2SCAN": {"vacuum_step_hafnia_less_silica_eV": -1.112, "slab_gap_eV": 1.596, "highest_filled_state_shares": {"O": 0.95, "Si": 0.0, "Hf": 0.05, "Ce": 0.0, "Sr": 0.0}, "lowest_empty_state_shares": {"O": 0.05, "Si": 0.0, "Hf": 0.0, "Ce": 0.95, "Sr": 0.0}, "threshold_shift_V": 0.058, "largest_force_left_eV_per_angstrom": 0.117, "dopants": {"Ce": {"effective_coordination_number": 4.63, "oxygen_bond_angstrom": 2.187, "share_of_its_oxygens_on_Si": 0.38, "share_of_its_oxygens_on_Hf": 0.58}, "Sr": {"effective_coordination_number": 6.99, "oxygen_bond_angstrom": 2.662, "share_of_its_oxygens_on_Si": 0.41, "share_of_its_oxygens_on_Hf": 0.47}}, "Si_O_Si_bridges": 41, "oxygens_on_one_Si": 14, "O_O_bonds": 0}, "structure_from_the_learned_potentials": {"cell_angstrom": [10.5, 10.5, 29.0], "elements": "O Si O O O Si Si Si Si O O Si O O Si O O Si O O O Si O O O O O Si Si Si O O O O O Si O Si O Si O O O Si Si O O O Si Si O O Si O Si O O O O O O Si O O Si O O O O O O Si Hf O O Hf O Hf O Hf O O Hf O Hf O O O O O Hf Hf Hf O O Hf O O O Hf O Hf O Hf O O O O Hf Hf Hf Hf O Hf O O O Hf O O O O O Hf O Hf O O O O Hf O O O O Hf O O O O O Hf O O Ce O Ce O Ce O Ce O O Ce O O Sr O O O Ce O O O O Sr", "tags": "0001011010000111101011011110001101000101110000011001111010000110010101112222112111222211111122212211222211112211122221122121221111122111212222111111111111111111111111", "positions_angstrom": [[9.705, 2.914, 5.112], [5.353, 4.503, 6.523], [2.316, 9.972, 5.636], [4.192, 4.286, 10.687], [0.91, 6.389, 7.452], [1.282, 7.13, 11.38], [5.408, 8.988, 10.72], [0.956, 6.766, 5.853], [5.81, 4.804, 14.717], [6.154, 0.969, 7.718], [7.594, 1.298, 5.55], [10.492, 2.656, 8.262], [0.578, 3.699, 7.166], [5.788, 8.059, 9.42], [4.83, 2.774, 10.658], [1.472, 7.341, 9.769], [2.367, 10.115, 9.965], [9.18, 1.547, 5.888], [5.461, 10.414, 10.02], [6.654, 5.392, 6.143], [2.646, 7.852, 16.221], [2.623, 9.678, 11.518], [1.204, 1.643, 8.64], [6.382, 3.278, 10.275], [9.096, 9.286, 12.525], [4.013, 8.815, 11.475], [10.355, 6.669, 11.906], [7.882, 5.614, 7.149], [3.874, 9.891, 6.173], [2.011, 6.292, 8.638], [1.485, 3.093, 17.964], [6.836, 5.955, 10.108], [5.508, 2.968, 6.006], [2.437, 6.036, 11.764], [10.183, 0.298, 5.539], [0.75, 9.684, 6.102], [4.953, 0.424, 5.47], [7.258, 7.363, 9.312], [9.308, 1.839, 7.487], [2.623, 4.621, 10.974], [10.353, 0.07, 10.063], [2.088, 3.419, 11.887], [0.666, 5.363, 5.03], [6.073, 1.426, 6.152], [3.725, 6.947, 6.335], [9.153, 5.271, 6.304], [5.13, 4.514, 8.144], [2.04, 4.866, 9.431], [1.003, 4.388, 17.138], [10.303, 4.247, 5.845], [4.221, 5.457, 5.878], [9.698, 2.727, 9.716], [1.12, 0.082, 9.051], [1.542, 8.588, 12.056], [6.37, 4.57, 9.292], [3.804, 10.355, 7.737], [1.176, 1.708, 14.557], [2.442, 7.147, 5.399], [4.506, 8.368, 6.098], [0.769, 9.697, 7.735], [0.193, 8.203, 5.636], [8.106, 9.46, 11.295], [8.035, 0.527, 10.732], [7.91, 7.113, 7.799], [4.909, 0.551, 8.687], [5.661, 6.235, 15.568], [7.689, 4.542, 8.37], [4.28, 1.926, 9.377], [3.37, 6.848, 7.932], [6.604, 8.992, 11.814], [8.331, 8.267, 10.141], [9.492, 1.348, 10.598], [0.89, 6.426, 23.532], [0.882, 2.424, 21.963], [0.89, 4.949, 22.148], [4.388, 1.172, 23.544], [0.426, 8.58, 17.922], [4.417, 7.987, 19.683], [2.64, 5.275, 23.964], [0.999, 2.411, 19.841], [6.179, 3.688, 20.353], [8.65, 1.315, 14.524], [6.138, 3.835, 22.438], [6.14, 0.024, 23.97], [0.887, 1.169, 23.543], [7.886, 10.202, 22.149], [8.824, 6.964, 15.257], [2.711, 3.771, 20.348], [3.257, 6.404, 18.881], [6.149, 1.221, 16.695], [4.946, 2.794, 16.56], [4.264, 1.158, 19.992], [7.889, 6.425, 23.534], [4.385, 7.672, 21.956], [0.888, 10.204, 22.142], [3.894, 6.443, 16.887], [2.637, 2.466, 23.918], [7.884, 2.425, 21.958], [9.945, 4.029, 16.704], [9.538, 10.014, 18.633], [6.141, 7.715, 23.911], [7.888, 1.173, 23.542], [4.389, 10.2, 22.155], [2.638, 3.833, 22.442], [8.892, 4.508, 12.499], [6.668, 3.64, 15.538], [4.402, 10.043, 18.706], [7.639, 6.044, 18.024], [6.138, 9.087, 22.439], [9.637, 9.09, 22.428], [6.236, 9.966, 17.717], [7.251, 7.326, 16.43], [3.632, 1.667, 15.623], [4.389, 6.42, 23.539], [2.632, 7.718, 23.909], [9.631, 2.469, 23.92], [7.884, 7.675, 21.949], [9.103, 4.804, 18.57], [9.788, 1.158, 19.854], [9.639, 5.28, 23.962], [4.388, 4.949, 22.149], [4.695, 4.668, 17.536], [9.639, 7.72, 23.899], [4.533, 4.527, 19.541], [4.385, 2.421, 21.959], [2.637, 9.086, 22.434], [2.231, 0.935, 19.73], [9.73, 8.877, 20.321], [6.695, 9.142, 15.991], [2.017, 5.215, 16.194], [7.512, 7.268, 19.819], [9.64, 0.025, 23.96], [6.139, 5.273, 23.962], [10.152, 0.702, 17.099], [2.603, 8.651, 20.33], [7.792, 2.066, 19.904], [2.634, 0.023, 23.963], [5.236, 7.79, 17.716], [7.888, 4.952, 22.146], [0.891, 7.674, 21.945], [6.135, 2.466, 23.913], [9.636, 3.837, 22.443], [5.694, 6.288, 19.957], [7.874, 3.204, 18.244], [0.6, 7.429, 15.94], [2.437, 0.379, 12.562], [8.495, 1.998, 16.41], [9.65, 3.663, 20.22], [8.429, 6.275, 12.74], [7.84, 0.572, 18.362], [0.855, 7.338, 19.736], [4.358, 4.062, 14.767], [4.861, 2.137, 12.129], [0.006, 0.245, 13.583], [6.204, 8.809, 20.304], [6.486, 5.113, 13.315], [2.035, 0.254, 16.809], [9.815, 1.734, 12.109], [7.919, 8.561, 18.197], [0.508, 5.637, 18.164], [2.977, 2.361, 13.606], [4.444, 2.501, 18.591], [6.202, 0.974, 20.268], [0.589, 9.265, 15.084], [9.305, 6.31, 19.984], [7.396, 2.634, 12.774]]}, "structure_after_r2SCAN": {"cell_angstrom": [10.5, 10.5, 29.0], "elements": "O Si O O O Si Si Si Si O O Si O O Si O O Si O O O Si O O O O O Si Si Si O O O O O Si O Si O Si O O O Si Si O O O Si Si O O Si O Si O O O O O O Si O O Si O O O O O O Si Hf O O Hf O Hf O Hf O O Hf O Hf O O O O O Hf Hf Hf O O Hf O O O Hf O Hf O Hf O O O O Hf Hf Hf Hf O Hf O O O Hf O O O O O Hf O Hf O O O O Hf O O O O Hf O O O O O Hf O O Ce O Ce O Ce O Ce O O Ce O O Sr O O O Ce O O O O Sr", "tags": "0001011010000111101011011110001101000101110000011001111010000110010101112222112111222211111122212211222211112211122221122121221111122111212222111111111111111111111111", "positions_angstrom": [[9.705, 2.914, 5.112], [5.353, 4.503, 6.523], [2.316, 9.972, 5.636], [4.123, 4.278, 10.721], [0.91, 6.389, 7.452], [1.134, 7.042, 11.319], [5.338, 8.918, 10.672], [0.956, 6.766, 5.853], [5.756, 4.581, 14.509], [6.154, 0.969, 7.718], [7.594, 1.298, 5.55], [10.492, 2.656, 8.262], [0.578, 3.699, 7.166], [5.736, 8.024, 9.357], [4.804, 2.787, 10.663], [1.465, 7.331, 9.753], [2.324, 10.064, 9.957], [9.18, 1.547, 5.888], [5.395, 10.37, 10.024], [6.654, 5.392, 6.143], [2.637, 7.529, 16.075], [2.554, 9.548, 11.485], [1.204, 1.643, 8.64], [6.352, 3.308, 10.288], [9.024, 9.175, 12.471], [3.943, 8.688, 11.421], [10.165, 6.565, 11.682], [7.882, 5.614, 7.149], [3.874, 9.891, 6.173], [2.011, 6.292, 8.638], [1.357, 2.797, 17.776], [6.822, 5.966, 10.094], [5.508, 2.968, 6.006], [2.248, 5.93, 11.777], [10.183, 0.298, 5.539], [0.75, 9.684, 6.102], [4.953, 0.424, 5.47], [7.228, 7.371, 9.284], [9.308, 1.839, 7.487], [2.534, 4.554, 10.943], [10.316, 0.055, 10.035], [1.997, 3.3, 11.774], [0.666, 5.363, 5.03], [6.073, 1.426, 6.152], [3.725, 6.947, 6.335], [9.153, 5.271, 6.304], [5.13, 4.514, 8.144], [2.012, 4.848, 9.394], [0.908, 4.09, 16.931], [10.303, 4.247, 5.845], [4.221, 5.457, 5.878], [9.69, 2.717, 9.716], [1.099, 0.08, 9.046], [1.428, 8.488, 12.02], [6.367, 4.58, 9.284], [3.804, 10.355, 7.737], [1.095, 1.526, 14.513], [2.442, 7.147, 5.399], [4.506, 8.368, 6.098], [0.769, 9.697, 7.735], [0.193, 8.203, 5.636], [8.03, 9.438, 11.261], [7.998, 0.527, 10.752], [7.91, 7.113, 7.799], [4.909, 0.551, 8.687], [5.687, 6.003, 15.381], [7.689, 4.542, 8.37], [4.291, 1.933, 9.368], [3.37, 6.848, 7.932], [6.535, 8.936, 11.769], [8.271, 8.347, 10.041], [9.474, 1.328, 10.593], [0.807, 6.054, 23.335], [0.798, 2.052, 21.767], [0.806, 4.577, 21.951], [4.304, 0.8, 23.348], [0.368, 8.229, 17.74], [4.342, 7.644, 19.474], [2.556, 4.903, 23.767], [0.907, 2.084, 19.646], [6.078, 3.295, 20.158], [8.556, 0.994, 14.384], [6.054, 3.463, 22.241], [6.056, -0.348, 23.774], [0.803, 0.797, 23.347], [7.802, 9.83, 21.953], [8.758, 6.842, 15.126], [2.631, 3.396, 20.161], [3.216, 6.038, 18.682], [6.102, 0.996, 16.611], [4.926, 2.543, 16.394], [4.139, 0.886, 19.783], [7.805, 6.053, 23.338], [4.301, 7.3, 21.76], [0.804, 9.832, 21.946], [3.892, 6.088, 16.662], [2.553, 2.094, 23.722], [7.8, 2.053, 21.762], [9.847, 3.759, 16.496], [9.513, 9.707, 18.442], [6.057, 7.343, 23.715], [7.804, 0.801, 23.346], [4.306, 9.828, 21.959], [2.554, 3.461, 22.246], [9.022, 4.437, 13.116], [6.596, 3.352, 15.255], [4.274, 9.721, 18.526], [7.609, 5.785, 17.841], [6.054, 8.715, 22.243], [9.554, 8.718, 22.232], [6.178, 9.762, 17.682], [7.172, 7.15, 16.321], [3.601, 1.467, 15.441], [4.305, 6.048, 23.342], [2.548, 7.346, 23.713], [9.547, 2.097, 23.724], [7.8, 7.303, 21.753], [9.035, 4.513, 18.378], [9.723, 0.825, 19.689], [9.556, 4.908, 23.765], [4.304, 4.577, 21.952], [4.769, 4.393, 17.389], [9.555, 7.348, 23.703], [4.459, 4.225, 19.363], [4.301, 2.049, 21.762], [2.553, 8.714, 22.238], [2.134, 0.595, 19.476], [9.658, 8.529, 20.125], [6.608, 8.959, 15.921], [1.947, 4.895, 15.996], [7.457, 6.952, 19.648], [9.556, -0.347, 23.763], [6.055, 4.901, 23.766], [10.157, 0.371, 16.913], [2.522, 8.287, 20.132], [7.717, 1.753, 19.688], [2.55, -0.349, 23.766], [5.18, 7.441, 17.544], [7.804, 4.58, 21.95], [0.807, 7.302, 21.749], [6.052, 2.094, 23.717], [9.553, 3.465, 22.246], [5.652, 5.948, 19.788], [7.802, 2.93, 18.059], [0.607, 7.145, 15.76], [2.39, 0.242, 12.538], [8.477, 1.703, 16.252], [9.572, 3.331, 20.02], [8.384, 6.144, 12.831], [7.879, 0.322, 18.116], [0.779, 7.001, 19.554], [4.252, 3.97, 14.669], [4.815, 2.113, 12.117], [-0.023, 0.057, 13.504], [6.117, 8.479, 20.108], [6.403, 4.907, 13.092], [2.068, -0.024, 16.654], [9.821, 1.681, 12.102], [7.85, 8.303, 18.074], [0.447, 5.33, 17.972], [2.878, 2.257, 13.514], [4.288, 2.216, 18.372], [6.112, 0.593, 19.818], [0.623, 8.967, 14.929], [9.246, 5.968, 19.823], [7.442, 2.534, 12.75]]}, "run_times": ["melt and quench of 2 cells with the learned potential PET-MAD, 64 runs (166 atoms): 2,033 to 5,588 s each on 4 vCPUs (AMD EPYC, Intel Xeon).", "r²SCAN relaxation, 128 runs (166 atoms): 487 to 14,001 s each on 16 vCPUs (AMD EPYC, Intel Xeon).", "HSE06 single point, 4 runs (166 atoms): 531 to 1,068 s each on 16 vCPUs (AMD EPYC, Intel Xeon)."]}